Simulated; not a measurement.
{"formula": "K3LiCe2S6", "space_group": "C2/m", "property": "effective masses", "method": {"name": "r²SCAN+rVV10 without spin–orbit coupling or phonons, as the bare bands' conductivity masses, averaged over each edge's carriers at 300 K", "program": "The DFT code and BoltzTraP2 26.3.1"}, "notes": ["A carrier's mass is the harmonic mean over directions.", "The distance to the next band is the least at one k-point, among the states within 0.1 eV of the edge.", "A density-of-states mass gives the effective density of states at 300 K, and can lie under the conductivity mass where a band isn't parabolic.", "Values are capped at 50 mₑ. A heavier mass is only rough, and the interpolation's noise can make it far too light.", "Coordinates of k are in the reciprocal axes of the conventional cell.", "The remaining notes are on the crystal's structure and ground state.", "r²SCAN leaves the 4f electron of trivalent Ce at the Fermi level, which can make an insulator a metal. A partly filled 4f shell has several states in r²SCAN, and a calculation can end in one that is up to 0.1 eV per atom above the lowest.", "The gap in r²SCAN+rVV10 is typically 20 to 30% too narrow, by our tests."], "caution": "Some of these results are doubtful; see the notes after them.", "values": {"electron_mass_mₑ": "over 50", "electron_masses_by_direction_mₑ": {"along b": "over 50", "along a": "over 50", "normal to the ab plane": "over 50"}, "electron_density_of_states_mass_mₑ": 26, "effective_density_of_conduction_states_at_300_K_per_cm3": 3.3e+21, "conduction_bottom_at": "zone-boundary point k = (0, 0, 0.5)", "distance_to_the_next_conduction_band_eV": 0.0, "hole_mass_mₑ": 3.7, "hole_masses_by_direction_mₑ": {"at 2° from a": 2.5, "along b": 2.7, "at 2° from the normal to the ab plane": 24}, "hole_density_of_states_mass_mₑ": 12, "effective_density_of_valence_states_at_300_K_per_cm3": 1e+21, "valence_top_at": "near k = (0.39, 0.39, −0.12)", "distance_to_the_next_valence_band_eV": 0.0}, "structure": {"cell": {"a": 7.047, "b": 12.214, "c": 7.568, "beta": 107.9}, "sites": [["K", "2a", 0, 0, 0], ["K", "4g", 0, 0.3404, 0], ["Li", "2d", 0, 0.5, 0.5], ["Ce", "4h", 0, 0.1672, 0.5], ["S", "4i", 0.2226, 0, 0.7006], ["S", "8j", 0.2414, 0.3266, 0.7047]], "relaxed_in": "r²SCAN+rVV10", "starting_structure": "a calculated one from the Alexandria database"}, "ground_state": {"method": "r²SCAN+rVV10", "program": "dft", "energy_above_hull_meV_per_atom": 15, "magnetic_order": "none"}, "notes_on_the_results": {"notes": ["Electrons, whose edge lies at the zone-boundary point k = (0, 0, 0.5): 66 mₑ along b, 66 along a and 1400 normal to the ab plane, with a harmonic mean of 96. Their density-of-states mass, with all bands and valleys, is 26.1 mₑ. At the edge's own wavevector, the next band lies 0.07 eV higher. Among the states within 0.1 eV of the edge, that vertical distance falls to zero.", "HSE06 puts the valence top at zone-boundary point k = (0.5, 0.5, 0), so the holes' masses may differ from these.", "The conduction band may be cerium's 4f, which r²SCAN misplaces.", "The remaining notes are on the crystal's structure and ground state.", "Its Ce comes out tetravalent, with no moment, which is doubtful in a compound without N, O, F or Cl: in our tests Ce was trivalent in all 30 such compounds that had a gap and a measured structure, though most of their formulas ask for that. So the real crystal, if it exists, may have moments on Ce, and then a narrower gap or none, whatever the method's usual error."], "on_the_method": {"known_error": "We have no test on bands as narrow as its electrons' and holes', whose masses depend strongly on the functional, and whose real carriers often hop as small polarons."}}, "run_times": {"this_property": ["r²SCAN+rVV10 single point with band energies, 5 runs (12 atoms, 40 k-points): from 15 s (bands at 55 k-points) to 24 s (bands at 320 k-points) on 16 vCPUs (Intel Xeon), summing to 1.7 min.", "r²SCAN+rVV10 single point with band energies, 2 runs (12 atoms, 40 k-points): 12 s (bands at 1 k-point) and 14 s (bands at 9 k-points) on 4 vCPUs (Intel Xeon).", "BoltzTraP2, band interpolation and Boltzmann transport (12 atoms, 19 bands, 570 irreducible k-points): 36 s on 4 vCPUs (AMD EPYC).", "Together these used 32 vCPU-minutes."]}}